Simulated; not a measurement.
{"formula": "Nb6MnGa2", "space_group": "P-62m", "property": "Bader charges", "method": {"name": "r²SCAN, with Bader's analysis of the density", "program": "our DFT code", "known_error": "In our tests on over 100 crystals, our DFT code's and VASP's mean charges of an element differed by 0.01 e in the median, and by about 0.3 e at most, in perchlorates, where our DFT code's match a calculation with all the electrons."}, "notes": ["Sites are numbered by element in the order of the structure's list, and are given only where an element's atoms differ by 0.05 e or more.", "A Bader charge is not an oxidation state: in a salt it's usually smaller, and in an alloy it also counts how the atoms share the space.", "Our own script averages the atoms' charges, and gives any maximum of the density on a bond between two like atoms of a non-metal or metalloid to those atoms.", "Electrons between the atoms, as in an electride, count as an atom's unless the density has a maximum there.", "The remaining notes are on the crystal's structure and ground state.", "r²SCAN can give a metal moments that are too large, or that the real one lacks, and can choose the wrong order."], "structure": {"cell": {"a": 7.235, "c": 3.327}, "sites": [["Nb", "3f", 0.4134, 0, 0], ["Nb", "3g", 0.7444, 0, 0.5], ["Mn", "1a", 0, 0, 0], ["Ga", "2d", "1/3", "2/3", 0.5]], "relaxed_in": "r²SCAN", "starting_structure": "a calculated one from the Alexandria database"}, "values": {"mean_charges_e": {"Nb": 0.57, "Mn": -1.13, "Ga": -1.14}, "charges_of_unlike_sites_e": {"Nb1": 0.64, "Nb2": 0.5}, "mean_basin_volumes_Å3": {"Nb": 16.5, "Mn": 15.7, "Ga": 18.0}}, "ground_state": {"method": "r²SCAN", "program": "our DFT code", "energy_above_hull_meV_per_atom": 68, "magnetic_order": "ferromagnetic"}, "run_times": {"this_property": ["Our DFT code, r²SCAN single point with Bader charges (9 atoms, 735 k-points, spin-polarised): 3.1 min on 4 vCPUs (AMD EPYC)."]}}